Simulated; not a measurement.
{"formula": "ZnGa2O4", "space_group": "Fd-3m", "property": "an insulator's band gap by Slater's half-occupation idea, a semilocal stand-in for GW", "method": {"name": "the DFT-1/2 method, starting from the crystal as relaxed in r²SCAN", "program": "VASP 6.6.1; Quantum ESPRESSO 7.5 for the free atoms' tabulated potentials", "run_in": "PBEsol-1/2", "in_general": "Ferreira, Marques and Teles's method (2008) adds to PBEsol the change in an atom's potential on losing half an electron, cut off to give the widest gap. It is self-consistent, without spin–orbit coupling. Quantum ESPRESSO's atomic code gives that change in the potential, and VASP the levels. Our own scripts trim the change, add it to the PAW data, choose the shells and radii, and find the band edges.", "caveats": ["Its base functional and its rule for d shells were kept here partly because the alternatives overshot measured gaps further, and this crystal may have been among those compared."]}, "values": {"band_gap_in_PBEsol-1/2_in_eV": 4.97, "excess_of_the_least_direct_gap_over_the_band_gap_in_PBEsol-1/2_in_eV": 0.12}, "structure": {"origin_choice": 2, "cell": {"a": 8.328}, "sites": [["Zn", "8a", 0.125, 0.125, 0.125], ["Ga", "16d", 0.5, 0.5, 0.5], ["O", "32e", 0.2616, 0.2616, 0.2616]], "relaxed_in": "r²SCAN", "starting_structure": "a calculated one from the Materials Project"}, "notes_on_the_results": {"notes": ["Band gap in PBEsol-1/2, by VASP, on the structure that r²SCAN gave: 4.97 eV, indirect, from a point near k = (0.58, 0.58, 0) to Γ. The least direct gap is 5.10 eV, at Γ. Here k is in the reciprocal axes of the conventional cell.", "In plain PBEsol, the valence top's projection on the atoms' orbitals is 80% O p and 12% Zn d. Zn 3d came to hold a quarter of it once another shell had been corrected. Half an electron was taken from each of O 2p and Zn 3d.", "The radii were scanned on a coarser k-mesh, where plain PBEsol gives a gap of 2.54 eV. With O 2p's potential cut off at 1.19, 1.39 and 1.63 Å, the gap is 4.72, 4.98 and 4.69 eV, against 2.74 without it, so 1.38 Å was taken, at the peak of a curve through those. With Zn 3d's potential cut off at 0.71, 0.83 and 0.97 Å, the gap is 4.94, 4.98 and 4.94 eV, against 4.22 without it, so 0.83 Å was taken.", "With the correction, the projection is 80% O p and 12% Zn d at the valence top, and 43% Ga s, 36% O s and 21% Zn s at the conduction bottom.", "Band gap in r²SCAN itself, by our DFT code in the ground state: 3.24 eV, indirect, from a point near k = (0.56, 0.56, 0) to Γ."]}, "run_times": {"this_calculation": ["VASP, PBEsol-1/2 ground state and band-edge search, with the coarser runs that choose the correction (14 atoms, 4×4×4 k-mesh): 3.3 min on 16 vCPUs (AMD EPYC)."]}}